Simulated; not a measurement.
{"formula": "MgAg8Ga2", "space_group": "C2/m", "property": "electric field gradients and quadrupole couplings", "method": {"name": "r²SCAN", "program": "dft", "known_error": "In our tests on 74 crystals, 83 quadrupole couplings of various elements lay typically 10% from the measured ones, and within 25% four times in five, though small ones can be far off."}, "notes": ["The gradients are for atoms at rest. Vzz is the tensor's principal value of largest size. A coupling is the size of eQVzz/h, for the isotope's tabulated quadrupole moment Q (Stone, IAEA, INDC(NDS)-0833, 2021). A site's number counts its element's sites in the structure's order."], "caution": "Some of these results are doubtful; see the notes after them.", "structure": {"cell": {"a": 14.625, "b": 4.144, "c": 6.45, "beta": 106.17}, "sites": [["Mg", "2a", 0, 0, 0], ["Ag", "4i", 0.0945, 0, 0.4607], ["Ag", "4i", 0.1821, 0, 0.9211], ["Ag", "4i", 0.3603, 0, 0.8011], ["Ag", "4i", 0.4523, 0, 0.2687], ["Ga", "4i", 0.2753, 0, 0.3554]], "relaxed_in": "r²SCAN", "starting_structure": "a calculated one from the Alexandria database"}, "values": {"sites": {"Mg": {"Vzz_1e21_V_per_m2": 0.23, "asymmetry": 0.27, "isotope": "25Mg", "quadrupole_coupling_size_MHz": 1.09, "highest_NQR_line_MHz": 0.321}, "Ag1": {"Vzz_1e21_V_per_m2": 1.89, "asymmetry": 0.11}, "Ag2": {"Vzz_1e21_V_per_m2": 2.08, "asymmetry": 0.45}, "Ag3": {"Vzz_1e21_V_per_m2": -2.59, "asymmetry": 0.67}, "Ag4": {"Vzz_1e21_V_per_m2": 1.58, "asymmetry": 0.28}, "Ga": {"Vzz_1e21_V_per_m2": -2.28, "asymmetry": 0.33, "Vzz_axis": "at 27° to its shortest bond (to Ag)", "isotope": "69Ga", "quadrupole_coupling_size_MHz": 9.42, "highest_NQR_line_MHz": 4.79}}}, "ground_state": {"method": "r²SCAN", "program": "dft", "energy_above_hull_meV_per_atom": 12, "magnetic_order": "none"}, "notes_on_the_results": {"notes": ["By Löwdin's projections, Ga's p orbital along the axis of Vzz holds 0.98 electrons, and the two across it 0.84 each on average. These counts move charge from anions to cations, so they compare only between sites with like neighbours, and to about 0.03 electron. In our tests an imbalance of under 0.2 electron followed the gradient poorly.", "At Mg, Ag1, Ag2, Ag3 and Ag4, a coarser mesh of k-points may change the gradient by up to a quarter, or by 0.04 × 10²¹ V/m² where it is small."]}, "run_times": {"this_property": ["r²SCAN single point with electric field gradients, 2 runs (11 atoms): 12 s (512 k-points) and 47 s (1,080 k-points) on 16 vCPUs.", "r²SCAN single point (11 atoms, 512 k-points): 23 s on 16 vCPUs (Intel Xeon).", "Together these used 22 vCPU-minutes."]}}